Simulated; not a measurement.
{"formula": "SrCaTiO4", "space_group": "I4mm", "property": "band gap under pressure", "method": {"name": "r²SCAN, from cells of slightly less and more volume with the shape and atoms relaxed, at 0 K", "program": "dft", "known_error": "In our tests of r²SCAN on nine mostly stiff crystals without moments, the gap's dE/d ln V was on average 1.0 eV from the measured one and its dE/dP 7 meV per GPa, though a soft crystal's error per GPa can be many times that."}, "notes": ["The remaining notes are on the crystal's structure and ground state.", "The gap in r²SCAN is typically 20 to 30% too narrow, by our tests."], "caution": "Some of these results are doubtful; see the notes after them.", "structure": {"cell": {"a": 3.854, "c": 12.252}, "sites": [["Sr", "2a", 0, 0, 0], ["Ca", "2a", 0, 0, 0.2915], ["Ti", "2a", 0, 0, 0.649], ["O", "2a", 0, 0, 0.4819], ["O", "2a", 0, 0, 0.806], ["O", "4b", 0, 0.5, 0.1496]], "relaxed_in": "r²SCAN", "starting_structure": "a calculated one from the Alexandria database"}, "values": {"gap_slope_with_pressure_meV_per_GPa": 12.3, "gap_slope_with_log_volume_eV": -1.81, "least_direct_gap_slope_with_log_volume_eV": null, "hydrostatic_bulk_modulus_GPa": 147}, "ground_state": {"method": "r²SCAN", "program": "dft", "energy_above_hull_meV_per_atom": 53, "band_gap_eV": 2.39, "magnetic_order": "none"}, "notes_on_the_results": {"notes": ["With 2% less and more volume (steps of 0.02 in ln V), and the shape and atoms relaxed, the pressure changes by +3.07 and −2.81 GPa, which is a bulk modulus of 147 GPa. Each 1% of volume changes a by 0.34% and c by 0.32%.", "The r²SCAN gap changes by +36 meV when squeezed and by −37 meV when stretched, so dE/d ln V is −1.81 eV and dE/dP is 12.3 meV per GPa.", "The least direct gap changes by +22 meV when squeezed and by −34 meV when stretched. Those make no single slope. The squeezed side alone gives a dE/d ln V of −1.11 eV and the stretched side −1.71, and neither counts as a result.", "Its elastic constants didn't settle whether the structure is mechanically stable, and these results are for it with its symmetry kept."]}, "run_times": {"this_property": ["r²SCAN relaxation in a fixed cell, 5 runs (7 atoms, 400 k-points): from 13 s (3 steps) to 20 s (5 steps) on 4 vCPUs (AMD EPYC), summing to 78 s.", "r²SCAN single point with band energies, 3 runs (7 atoms, 100 k-points, bands at 49 k-points): 8 to 9 s each on 4 vCPUs (AMD EPYC), summing to 25 s.", "Together these used 6.9 vCPU-minutes."]}}